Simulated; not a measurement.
{"formula": "Ba7Ge3N2", "space_group": "Cmmm", "property": "electric field gradients and quadrupole couplings", "method": {"name": "r²SCAN", "program": "dft", "known_error": "In our tests on 74 crystals, 83 quadrupole couplings of various elements lay typically 10% from the measured ones, and within 25% four times in five, though small ones can be far off."}, "notes": ["The gradients are for atoms at rest. Vzz is the tensor's principal value of largest size. A coupling is the size of eQVzz/h, for the isotope's tabulated quadrupole moment Q (Stone, IAEA, INDC(NDS)-0833, 2021). A site's number counts its element's sites in the structure's order."], "caution": "Some of these results are doubtful; see the notes after them.", "structure": {"cell": {"a": 5.171, "b": 26.451, "c": 5.544}, "sites": [["Ba", "2a", 0, 0, 0], ["Ba", "4i", 0, 0.2046, 0], ["Ba", "4i", 0, 0.4094, 0], ["Ba", "4j", 0, 0.112, 0.5], ["Ge", "2c", 0.5, 0, 0.5], ["Ge", "4j", 0, 0.2825, 0.5], ["N", "4i", 0, 0.1095, 0]], "relaxed_in": "r²SCAN", "starting_structure": "a guess, made by putting other elements into a known structure and scaling its cell"}, "values": {"sites": {"Ba1": {"Vzz_1e21_V_per_m2": 16.8, "asymmetry": 0.89, "isotope": "137Ba", "quadrupole_coupling_size_MHz": 96.1, "highest_NQR_line_MHz": 54.0}, "Ba2": {"Vzz_1e21_V_per_m2": -12.5, "asymmetry": 0.82, "isotope": "137Ba", "quadrupole_coupling_size_MHz": 71.1, "highest_NQR_line_MHz": 39.3}, "Ba3": {"Vzz_1e21_V_per_m2": -27.7, "asymmetry": 0.0, "isotope": "137Ba", "quadrupole_coupling_size_MHz": 158, "highest_NQR_line_MHz": 79.1}, "Ba4": {"Vzz_1e21_V_per_m2": -30.2, "asymmetry": 0.07, "isotope": "137Ba", "quadrupole_coupling_size_MHz": 173, "highest_NQR_line_MHz": 86.4}, "Ge1": {"Vzz_1e21_V_per_m2": 4.41, "asymmetry": 0.9, "isotope": "73Ge", "quadrupole_coupling_size_MHz": 20.9, "highest_NQR_line_MHz": 3.24}, "Ge2": {"Vzz_1e21_V_per_m2": -18.2, "asymmetry": 0.57, "isotope": "73Ge", "quadrupole_coupling_size_MHz": 86.5, "highest_NQR_line_MHz": 14.0}, "N": {"Vzz_1e21_V_per_m2": 0.1, "asymmetry": 0.26, "Vzz_axis": "along c (towards a neighbouring Ba)", "isotope": "14N", "quadrupole_coupling_size_MHz": 0.051, "highest_NQR_line_MHz": 0.041}}}, "ground_state": {"method": "r²SCAN", "program": "dft", "energy_above_hull_meV_per_atom": 111, "magnetic_order": "none"}, "notes_on_the_results": {"notes": ["By Löwdin's projections, N's p orbital along the axis of Vzz holds 1.40 electrons, and the two across it 1.38 each on average. These counts move charge from anions to cations, so they compare only between sites with like neighbours, and to about 0.03 electron. In our tests an imbalance of under 0.2 electron followed the gradient poorly.", "At Ba1, Ba2, Ba3, Ba4, Ge1 and Ge2, a coarser mesh of k-points may change the gradient by up to a quarter, or by 0.04 × 10²¹ V/m² where it is small.", "Where the asymmetry is near 1, Vzz's sign and axis say little."]}, "run_times": {"this_property": ["r²SCAN single point with electric field gradients, 2 runs (12 atoms): 12 s (240 k-points) and 20 s (560 k-points) on 16 vCPUs (AMD EPYC).", "r²SCAN single point (12 atoms, 240 k-points): 17 s on 16 vCPUs (AMD EPYC).", "Together these used 13 vCPU-minutes."]}}